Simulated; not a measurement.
{"formula": "YRhIrGe2", "space_group": "I-4m2", "property": "Bader charges", "method": {"name": "r²SCAN, with Bader's analysis of the density", "program": "our DFT code", "known_error": "In our tests on over 100 crystals, our DFT code's and VASP's mean charges of an element differed by 0.01 e in the median, and by about 0.3 e at most, in perchlorates, where our DFT code's match a calculation with all the electrons."}, "notes": ["A Bader charge is not an oxidation state: in a salt it's usually smaller, and in an alloy it also counts how the atoms share the space.", "Our own script averages the atoms' charges, and gives any maximum of the density on a bond between two like atoms of a non-metal or metalloid to those atoms.", "Electrons between the atoms, as in an electride, count as an atom's unless the density has a maximum there.", "The values leave out spin–orbit coupling."], "structure": {"cell": {"a": 4.12, "c": 10.286}, "sites": [["Y", "2a", 0, 0, 0], ["Rh", "2c", 0, 0.5, 0.25], ["Ir", "2d", 0, 0.5, 0.75], ["Ge", "4e", 0, 0, 0.3783]], "relaxed_in": "r²SCAN", "starting_structure": "a calculated one from the Alexandria database"}, "values": {"mean_charges_e": {"Y": 1.78, "Rh": -0.63, "Ir": -1.05, "Ge": -0.05}, "mean_basin_volumes_Å3": {"Y": 15.3, "Rh": 18.2, "Ir": 21.3, "Ge": 16.2}}, "ground_state": {"method": "r²SCAN", "program": "our DFT code", "energy_above_hull_meV_per_atom": 3, "magnetic_order": "none"}, "run_times": {"this_property": ["Our DFT code, r²SCAN single point with Bader charges (5 atoms, 972 k-points): 21 s on 4 vCPUs (AMD EPYC)."]}}